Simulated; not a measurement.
{"formula": "C10H11BrN3O3Re", "space_group": "P-1", "property": "spin–orbit splittings at the band edges", "method": {"name": "r²SCAN with spin–orbit coupling", "program": "dft", "known_error": "In our tests on 11 semiconductors with no atom heavier than tellurium, r²SCAN's split-off energies were typically 5% under the measured ones (in Carrier and Wei, arXiv:cond-mat/0403409), while its gaps are usually too narrow, and its spin splittings have had only one test against measurement (Sakano et al., arXiv:1205.3005)."}, "notes": ["The bands, and so the gap, were made self-consistent with spin–orbit coupling, with no atom moved.", "The crystal has an inversion, which with time reversal keeps every level twofold, so no band's spins are split.", "Coordinates of k are in the reciprocal axes of the conventional cell.", "The remaining notes are on the crystal's structure and ground state.", "In a crystal of molecules, the gap in r²SCAN+rVV10 was typically 35 to 45% narrower than by G₀W₀ in our tests."], "caution": "The crystal's structure or ground state is in some doubt; see the notes after the results.", "structure": {"cell": {"a": 7.287, "b": 8.54, "c": 11.854, "alpha": 100.62, "beta": 106.6, "gamma": 107.41}, "sites": [["Re", "2i", 0.0595, 0.0495, 0.2347], ["C", "2i", 0.0665, 0.1714, 0.8837], ["C", "2i", 0.2195, 0.9555, 0.34], ["C", "2i", 0.2315, 0.4902, 0.6919], ["C", "2i", 0.2323, 0.4579, 0.5648], ["C", "2i", 0.2233, 0.7912, 0.9406], ["C", "2i", 0.2716, 0.1126, 0.1709], ["C", "2i", 0.2406, 0.4628, 0.3791], ["C", "2i", 0.2617, 0.5159, 0.2695], ["C", "2i", 0.2776, 0.5677, 0.4955], ["C", "2i", 0.3432, 0.7251, 0.0237], ["O", "2i", 0.1421, 0.3092, 0.9517], ["O", "2i", 0.3121, 0.8925, 0.3994], ["O", "2i", 0.4019, 0.1461, 0.1311], ["N", "2i", 0.1247, 0.8448, 0.8761], ["N", "2i", 0.175, 0.2985, 0.4915], ["N", "2i", 0.1755, 0.297, 0.3773], ["H", "2i", 0.1287, 0.1866, 0.5124], ["H", "2i", 0.0988, 0.392, 0.6955], ["H", "2i", 0.127, 0.5423, 0.2214], ["H", "2i", 0.2237, 0.6159, 0.721], ["H", "2i", 0.2438, 0.642, 0.0596], ["H", "2i", 0.2742, 0.416, 0.2038], ["H", "2i", 0.3703, 0.4874, 0.757], ["H", "2i", 0.3271, 0.7055, 0.5249], ["H", "2i", 0.3967, 0.6338, 0.2975], ["H", "2i", 0.4118, 0.6515, 0.9756], ["H", "2i", 0.4668, 0.8313, 0.1005], ["Br", "2i", 0.2385, 0.0345, 0.6754]], "relaxed_in": "r²SCAN+rVV10", "starting_structure": "a measured one from the Crystallography Open Database"}, "values": {"r²SCAN_gap_without_the_coupling_eV": 3.63, "r²SCAN_gap_with_the_coupling_eV": 3.55, "valence_top_at": "zone-boundary point k = (0.5, 0, 0)", "conduction_bottom_at": "zone-boundary point k = (0, 0.5, −0.5)", "valence_spin_splitting_meV": 0, "valence_spin_splitting_coefficient_α_eV_Å": 0, "conduction_spin_splitting_meV": 0, "conduction_spin_splitting_coefficient_α_eV_Å": 0}, "ground_state": {"method": "r²SCAN+rVV10", "program": "dft", "energy_above_hull_meV_per_atom": 209, "magnetic_order": "none"}, "notes_on_the_results": {"notes": ["Without the coupling, the valence edge at the zone-boundary point k = (0.5, 0, 0) has three levels within 157 meV. With it, the second pair of levels there lies 105 meV lower than the first, and the third 219 meV lower. The closest fit to one threefold level has a split-off energy of 131 meV. That doesn't count as a value, since without the coupling another level lies only 49 meV beyond them, and may be among those pairs.", "Without the coupling, the conduction edge isn't a threefold level that lies clear of the other bands, so it gets no split-off energy.", "The remaining notes are on the crystal's structure and ground state.", "Its volume ends 9% smaller and its cell's a ends 7% shorter than in the measured structure from which it began. The calculation leaves out thermal and zero-point expansion."]}, "run_times": {"this_property": ["r²SCAN single point, 2 runs (58 atoms): 11 s (18 k-points) and 25 s (60 k-points) on 16 vCPUs (Intel Xeon).", "r²SCAN single point with band energies, 2 runs (58 atoms, 18 k-points): 19 s (bands at 74 k-points) and 28 s (bands at 52 k-points) on 16 vCPUs (Intel Xeon).", "r²SCAN+SOC single point with band energies (58 atoms, 18 k-points, with a search for the band edges over many further k-points): 64 s on 16 vCPUs (Intel Xeon).", "Together these used 39 vCPU-minutes."]}}